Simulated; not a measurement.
{"formula": "Hf4V2Ga3C3", "space_group": "C2/c", "property": "plasma frequency and Fermi velocity", "method": {"name": "r²SCAN", "program": "The DFT code and BoltzTraP2 26.3.1", "known_error": "In our tests on 28 metals, its plasma frequencies missed the measured ones by 13% in the median and were mostly too high, most of all in the magnets Fe and FeSn, at 1.7 and 2.6 times the measured."}, "notes": ["BoltzTraP2 interpolated the bands from 1214 irreducible k-points. The sums over the Fermi surface are at 300 K, without spin–orbit coupling. The plasma frequency is Drude's, unscreened. All electrons are taken to have one mean free path λ, which isn't calculated. Correlations that make electrons heavier are left out."], "values": {"plasma_frequency_eV": 2.32, "rms_fermi_velocity_1e5_m_per_s": 2.82, "resistivity_times_mean_free_path_1e-16_ohm_m2": 29.9, "lowest_plasma_frequency_eV": 1.52, "highest_plasma_frequency_eV": 2.65, "resistivity_times_mean_free_path_along_best_axis_1e-16_ohm_m2": 25.0, "resistivity_times_mean_free_path_along_worst_axis_1e-16_ohm_m2": 49.2}, "structure": {"cell": {"a": 9.508, "b": 5.5, "c": 13.682, "beta": 103.38}, "sites": [["Hf", "8f", 0.1157, 0.0798, 0.096], ["Hf", "8f", 0.2159, 0.085, 0.4039], ["V", "8f", 0.0591, 0.4153, 0.9229], ["Ga", "4e", 0, 0.8612, 0.25], ["Ga", "8f", 0.1402, 0.4425, 0.2488], ["C", "4c", 0.25, 0.25, 0], ["C", "8f", 0.0805, 0.2583, 0.5001]], "relaxed_in": "r²SCAN", "starting_structure": "a calculated one from the Open Quantum Materials Database"}, "ground_state": {"method": "r²SCAN", "program": "dft", "energy_above_hull_meV_per_atom": 31, "magnetic_order": "none"}, "notes_on_the_results": {"notes": ["The plasma frequency is 2.65 eV at 3° from a, 2.62 along b and 1.52 at 3° from the normal to the ab plane, with a root mean square of 2.32. On their own k-mesh, these sums have 0.38 states per eV and atom at the Fermi level.", "The resistivity times λ is 49.2 × 10⁻¹⁶ Ω m² at 2° from the normal to the ab plane and 25.0 across that direction, with a harmonic mean of 29.9."]}, "run_times": {"this_property": ["r²SCAN single point with band energies, 8 runs (24 atoms, 144 k-points): from 29 s (bands at 70 k-points) to 2.5 min (bands at 320 k-points) on 16 vCPUs (Intel Xeon), summing to 13 min.", "BoltzTraP2, band interpolation and Boltzmann transport, 4 runs (24 atoms, 9 bands): from 3 s (70 irreducible k-points) to 11 s (1,214 irreducible k-points) on 4 vCPUs (AMD EPYC), summing to 23 s.", "Together these used 3.6 vCPU-hours."]}}